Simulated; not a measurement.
{"formula": "NiGa", "space_group": "P6/mmm", "property": "orbital make-up of the electronic states", "method": {"name": "r²SCAN, with Löwdin's projections of the states", "program": "our DFT code", "known_error": "In our tests on 61 crystals, our DFT code and VASP agreed within 0.05 eV on a centre and 1 point on a share nine times in ten, but another choice of orbitals often changes a share by 10 to 60% of itself, and typically moves a centre by 0.1 eV, or by 0.3 for an early metal's d and 0.7 for a metal's p."}, "notes": ["Our DFT code projects the states on free atoms' orbitals, made orthogonal by Löwdin's method, and our own script averages over energy, so counts and shares are approximate.", "A shell's centre is the mean energy of the middle 80% of its filled states, over all its element's atoms, and its marks are the means around their 10% and 90% points. Its count includes its share of the bonds, so a formally empty shell has one too.", "Energies are from the Fermi level, and states are counted down to −12 eV, or −17 for Ga 4s and Ga 4p. A shell may have gaps between its marks, so its centre is a mean and needn't be a level. Weight in a distant band can pull a mark far out, and the centre too.", "Densities of states are of both spins, and are converged to about 5%, except beside narrow peaks and in dips. Those at the Fermi level are averaged over about 0.1 eV, so beside a steep edge they take in its tail.", "The rest of the states lies in shells that aren't named, such as most elements' outer s, or in no orbital, as between the atoms. Most metals' empty p shells aren't projected on, so their neighbours' counts and shares take in part of that weight."], "structure": {"cell": {"a": 4.911, "c": 3.983}, "sites": [["Ni", "3f", 0.5, 0, 0], ["Ga", "1a", 0, 0, 0], ["Ga", "2d", "1/3", "2/3", 0.5]], "relaxed_in": "r²SCAN", "starting_structure": "a calculated one from the Alexandria database"}, "values": {"filled_shells": {"Ni 3d": {"electrons_per_atom": 8.8, "centre_eV": -2.23, "lower_mark_eV": -3.9, "upper_mark_eV": -1.0}, "Ga 4s": {"electrons_per_atom": 1.3, "centre_eV": -6.6, "lower_mark_eV": -9.5, "upper_mark_eV": -2.5}, "Ga 4p": {"electrons_per_atom": 2.2, "centre_eV": -3.76, "lower_mark_eV": -8.1, "upper_mark_eV": -0.8}}, "states_at_the_fermi_level_per_eV_per_atom": 0.37, "mean_states_per_eV_per_atom_in_ranges_from_the_fermi_level": {"−1.5 to 0 eV": 1.01, "−0.3 to 0 eV": 0.33, "0 to 0.3 eV": 0.42, "0 to 1.5 eV": 0.33}, "shares_at_the_fermi_level_percent": {"Ni 3d": 59, "Ga 4p": 34, "Ga 4s": 3, "the rest": 3}, "states_at_the_fermi_level_per_eV_per_atom_of_its_element": {"Ni 3d": 0.43, "Ga 4s": 0.025, "Ga 4p": 0.25}}, "ground_state": {"method": "r²SCAN", "program": "our DFT code", "energy_above_hull_meV_per_atom": 0, "magnetic_order": "none"}, "notes_on_the_results": {"notes": ["Within 1.5 eV of the Fermi level the density of states, per eV and atom and averaged over about 0.1 eV, is highest (2.52) at −1.25 eV. It stays above half of that from −1.48 to −0.88 eV. Within 1.5 eV of the Fermi level it is lowest (0.23) at +1.00 eV."]}, "run_times": {"this_property": ["Our DFT code, r²SCAN single point with density of states (6 atoms, 576 k-points, 4,352-point k-mesh for the density of states): 26 s on 4 vCPUs (AMD EPYC)."]}}